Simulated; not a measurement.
{"material": "amorphous Be₂Ta₂O₇ on GaN", "family": "amorphous insulators on GaN and silicon carbide", "design": {"channel": "GaN", "host": "Ta", "guest": "Be", "share": 0.5, "nitrogen": 0}, "what": "one cell of amorphous Be₂Ta₂O₇", "formula": "Be20Ta20O70", "method": "Quenched from the melt with the learned potential PET-MAD, which also gave the vibrations, and relaxed with its cell in r²SCAN (our DFT code). The gap with vibrations is from one snapshot, so its difference from the gap at rest is noisy. A gap is at Γ. It passes over one filled level for every 20 anions, and up to as many empty ones that are spread over fewer than ten atoms. The optical permittivity is from r²SCAN in VASP.", "check_against_measurements": {"summary": "Barriers for holes were compared with 18 photoemission values from three groups, mostly of simple oxides on GaN. A change of insulator within one group's values was 0.63 eV off, against 1.03 eV for predicting no change, but among the metal oxides alone it was hardly better than predicting no change. Barriers for electrons failed the same check (1.6 eV off, no better than no change), and oxynitrides, the interface's own dipole and the other properties are unchecked.", "properties": {"barrier for holes": {"bar": "missed, with an error in a change of 0.63 eV, where 0.5 was allowed and predicting no change gives 1.03", "least_change_taken_as_resolved": "0.65 eV"}}, "failed": {"barrier for electrons": "an error in a change of 1.63 eV, against a bar of 0.50 and 1.60 for predicting no change"}}, "known_limit": "Against 12 measured cases on GaN and SiC, ten of this method's conduction edges were within about 0.8 eV, as often high as low. MgO's was about 3 eV too low, and that of an oxide of Al and Ti 1.5 eV too high. So a change in the barrier for electrons between insulators was no better than predicting none.", "caveats": ["By our own rule, a cell is partly crystallised if its cations' strongest Bragg peak is over half a perfect crystal's. Glassy ones have 0.15 to 0.4 of it, and some lie between.", "The hybrid's gaps of these glasses can miss those of real films by about 2 eV either way. Silica's is 9.9 eV against a measured 8.9 (Afanas'ev and Stesmans, 2000), and MgO's barriers on GaN are 2.3 eV for holes and 0.1 for electrons, against a measured 1.2 and 2.8 (Supardan and colleagues, 2019)."], "quench_ps": 13.8, "partly_crystallised": false, "density_g_cm3": 6.051, "optical_permittivity_zz": 3.65, "gap_ev": {"r2scan": 3.986, "hse06": 5.086, "dielectric_dependent_pbe0": 6.088, "dielectric_dependent_pbe0_with_vibrations": 5.854}, "cations": {"Be": {"anions_around": 3.55, "median_bond_angstrom": 1.599}, "Ta": {"anions_around": 5.85, "median_bond_angstrom": 1.976}}, "largest_force_left_ev_angstrom": 0.057, "structure_from_learned_potential": {"lattice_angstrom": [[11.167, 0.0, 0.0], [0.0, 11.167, 0.0], [0.0, 0.0, 11.167]], "sites_fractional": [["O", 0.4858, 0.145, 0.1158], ["O", 0.6299, 0.6385, 0.5768], ["O", 0.8768, 0.5709, 0.6674], ["O", 0.7298, 0.1449, 0.2269], ["O", 0.3313, 0.7675, 0.6363], ["Be", 0.5708, 0.486, 0.801], ["O", 0.9344, 0.5347, 0.1248], ["O", 0.1037, 0.788, 0.5082], ["O", 0.3167, 0.7535, 0.3972], ["Ta", 0.2113, 0.203, 0.8469], ["O", 0.3405, 0.1666, 0.9412], ["Be", 0.2118, 0.4258, 0.3963], ["O", 0.754, 0.3743, 0.2038], ["O", 0.8982, 0.504, 0.3831], ["Be", 0.616, 0.6897, 0.7019], ["O", 0.4438, 0.8116, 0.183], ["Be", 0.4024, 0.227, 0.0419], ["Ta", 0.4294, 0.87, 0.3468], ["Be", 0.064, 0.8144, 0.3748], ["Ta", 0.9328, 0.0958, 0.9575], ["Be", 0.6336, 0.4066, 0.2844], ["O", 0.7005, 0.0289, 0.7439], ["O", 0.9595, 0.0928, 0.1696], ["Be", 0.1349, 0.5249, 0.7942], ["O", 0.0802, 0.2084, 0.9447], ["O", 0.2007, 0.0407, 0.8012], ["O", 0.2845, 0.9145, 0.0571], ["O", 0.4657, 0.344, 0.5101], ["O", 0.7592, 0.1984, 0.6266], ["O", 0.9228, 0.1081, 0.7949], ["O", 0.1624, 0.5637, 0.4087], ["Be", 0.3881, 0.3137, 0.3996], ["O", 0.5567, 0.3857, 0.6943], ["O", 0.7938, 0.4681, 0.9353], ["O", 0.9938, 0.3812, 0.5589], ["O", 0.5652, 0.8213, 0.7219], ["Ta", 0.0637, 0.6078, 0.0033], ["Ta", 0.1677, 0.1506, 0.5627], ["Ta", 0.6321, 0.2973, 0.5639], ["O", 0.5722, 0.8544, 0.9652], ["Ta", 0.7391, 0.5827, 0.4678], ["O", 0.6605, 0.2799, 0.3877], ["O", 0.8388, 0.23, 0.9999], ["O", 0.4244, 0.5438, 0.7692], ["O", 0.0846, 0.379, 0.3365], ["Ta", 0.0467, 0.2279, 0.2516], ["O", 0.5231, 0.3442, 0.2301], ["Be", 0.2826, 0.1207, 0.3135], ["Ta", 0.7145, 0.8746, 0.3869], ["O", 0.8031, 0.925, 0.2573], ["O", 0.374, 0.5564, 0.5334], ["O", 0.2375, 0.3518, 0.5266], ["O", 0.3077, 0.9844, 0.2853], ["Ta", 0.1642, 0.9823, 0.154], ["Be", 0.4426, 0.0642, 0.5501], ["O", 0.6596, 0.596, 0.7997], ["Ta", 0.2463, 0.6755, 0.5306], ["Ta", 0.8358, 0.6035, 0.8297], ["Be", 0.777, 0.2568, 0.3027], ["O", 0.0825, 0.0123, 0.5816], ["O", 0.3364, 0.8261, 0.8649], ["O", 0.4116, 0.6328, 0.0107], ["Ta", 0.6918, 0.8932, 0.8446], ["Ta", 0.3806, 0.4779, 0.9324], ["O", 0.1298, 0.7586, 0.9868], ["Ta", 0.4214, 0.7995, 0.0176], ["O", 0.3193, 0.3971, 0.314], ["O", 0.803, 0.9761, 0.9539], ["O", 0.1962, 0.1489, 0.1809], ["Ta", 0.5563, 0.1624, 0.2604], ["Be", 0.8071, 0.1227, 0.7287], ["O", 0.4028, 0.1801, 0.3569], ["O", 0.7323, 0.9758, 0.5136], ["Be", 0.3936, 0.3863, 0.2023], ["O", 0.4457, 0.9282, 0.5228], ["O", 0.001, 0.7162, 0.3058], ["O", 0.069, 0.9788, 0.9987], ["Be", 0.8875, 0.4473, 0.6094], ["Be", 0.8298, 0.0484, 0.2125], ["Ta", 0.036, 0.562, 0.2842], ["Be", 0.4513, 0.8395, 0.6364], ["Be", 0.676, 0.0637, 0.6029], ["Be", 0.0866, 0.8781, 0.6132], ["O", 0.183, 0.5183, 0.6652], ["O", 0.5737, 0.7798, 0.3739], ["O", 0.207, 0.5418, 0.9124], ["O", 0.8044, 0.7391, 0.4337], ["Be", 0.1241, 0.3928, 0.6097], ["O", 0.1269, 0.2561, 0.6931], ["O", 0.6427, 0.5273, 0.3502], ["Ta", 0.8513, 0.3892, 0.071], ["O", 0.758, 0.4219, 0.554], ["O", 0.0969, 0.8295, 0.7436], ["O", 0.1476, 0.5725, 0.1501], ["O", 0.5617, 0.0003, 0.3206], ["Be", 0.9592, 0.3769, 0.4231], ["O", 0.0922, 0.9111, 0.2795], ["O", 0.5369, 0.4292, 0.9256], ["O", 0.9076, 0.2516, 0.355], ["O", 0.9118, 0.6865, 0.9576], ["Ta", 0.3775, 0.4313, 0.641], ["O", 0.0077, 0.3256, 0.1246], ["O", 0.3221, 0.1162, 0.593], ["Ta", 0.1788, 0.8841, 0.8747], ["O", 0.7913, 0.7773, 0.7879], ["O", 0.1581, 0.1605, 0.3904], ["O", 0.5583, 0.1341, 0.5732], ["O", 0.3571, 0.3632, 0.0668], ["O", 0.3105, 0.3527, 0.8002], ["O", 0.0071, 0.5201, 0.8515]]}, "structure_after_r2scan": {"lattice_angstrom": [[10.659, 0.49, -0.045], [0.49, 11.125, -0.069], [-0.045, -0.069, 11.407]], "sites_fractional": [["O", 0.5251, 0.1461, 0.1182], ["O", 0.5837, 0.6585, 0.5711], ["O", 0.8443, 0.4953, 0.726], ["O", 0.7708, 0.1343, 0.2349], ["O", 0.3325, 0.8123, 0.5966], ["Be", 0.5393, 0.4971, 0.7893], ["O", 0.9167, 0.5432, 0.1508], ["O", 0.1093, 0.8201, 0.4738], ["O", 0.3781, 0.7365, 0.3686], ["Ta", 0.2297, 0.1827, 0.8447], ["O", 0.3623, 0.1421, 0.9462], ["Be", 0.1946, 0.433, 0.4062], ["O", 0.7452, 0.3705, 0.204], ["O", 0.8696, 0.5219, 0.3883], ["Be", 0.5924, 0.7091, 0.6956], ["O", 0.4916, 0.8035, 0.1605], ["Be", 0.4197, 0.2102, 0.0424], ["Ta", 0.4788, 0.8623, 0.3174], ["Be", 0.0339, 0.8576, 0.3463], ["Ta", 0.9368, 0.1031, 0.9463], ["Be", 0.6194, 0.4068, 0.2853], ["O", 0.7059, 0.0447, 0.7326], ["O", 0.0155, 0.0985, 0.1855], ["Be", 0.0975, 0.4723, 0.8405], ["O", 0.0929, 0.2011, 0.9411], ["O", 0.2222, 0.0215, 0.7974], ["O", 0.2976, 0.8967, 0.0403], ["O", 0.439, 0.3519, 0.4998], ["O", 0.7592, 0.2641, 0.6591], ["O", 0.9205, 0.1265, 0.7914], ["O", 0.1593, 0.5839, 0.4031], ["Be", 0.4054, 0.3051, 0.3741], ["O", 0.5252, 0.4031, 0.6819], ["O", 0.7394, 0.4987, 0.9792], ["O", 0.9628, 0.3632, 0.5585], ["O", 0.5649, 0.8543, 0.7022], ["Ta", 0.0464, 0.6145, 0.0199], ["Ta", 0.1678, 0.1569, 0.5563], ["Ta", 0.6132, 0.3113, 0.5564], ["O", 0.5842, 0.8502, 0.9426], ["Ta", 0.6977, 0.5991, 0.4575], ["O", 0.6715, 0.2732, 0.3869], ["O", 0.8434, 0.2415, 0.0066], ["O", 0.378, 0.5423, 0.7855], ["O", 0.0647, 0.4066, 0.346], ["Ta", 0.089, 0.2542, 0.2498], ["O", 0.5004, 0.3352, 0.2602], ["Be", 0.3043, 0.1083, 0.3086], ["Ta", 0.7862, 0.8531, 0.4076], ["O", 0.9142, 0.9587, 0.3465], ["O", 0.3207, 0.571, 0.5682], ["O", 0.2062, 0.3609, 0.5333], ["O", 0.3334, 0.9699, 0.271], ["Ta", 0.1781, 0.9855, 0.1434], ["Be", 0.4518, 0.0845, 0.5005], ["O", 0.6188, 0.6134, 0.7977], ["Ta", 0.2651, 0.7135, 0.4871], ["Ta", 0.8006, 0.5921, 0.8517], ["Be", 0.7929, 0.2618, 0.2985], ["O", 0.076, 0.0288, 0.575], ["O", 0.3481, 0.7925, 0.8495], ["O", 0.4131, 0.6181, 0.0178], ["Ta", 0.6991, 0.9014, 0.8306], ["Ta", 0.3771, 0.4685, 0.9396], ["O", 0.1207, 0.7433, 0.9526], ["Ta", 0.4384, 0.7829, 0.0008], ["O", 0.28, 0.3599, 0.303], ["O", 0.8111, 0.9825, 0.9345], ["O", 0.2372, 0.1502, 0.18], ["Ta", 0.5928, 0.148, 0.2634], ["Be", 0.7951, 0.1499, 0.7279], ["O", 0.4295, 0.1554, 0.3684], ["O", 0.7438, 0.9643, 0.5198], ["Be", 0.3717, 0.3677, 0.1992], ["O", 0.4771, 0.9388, 0.4826], ["O", 0.9423, 0.7456, 0.3229], ["O", 0.0768, 0.976, 0.9887], ["Be", 0.8377, 0.3906, 0.6306], ["Be", 0.9024, 0.0681, 0.2664], ["Ta", 0.0094, 0.5868, 0.2994], ["Be", 0.4598, 0.8698, 0.6014], ["Be", 0.6594, 0.0355, 0.6042], ["Be", 0.092, 0.8937, 0.5944], ["O", 0.1414, 0.474, 0.7141], ["O", 0.6474, 0.7628, 0.3552], ["O", 0.1837, 0.5067, 0.9453], ["O", 0.8156, 0.726, 0.509], ["Be", 0.087, 0.381, 0.6276], ["O", 0.1259, 0.2435, 0.6992], ["O", 0.6046, 0.531, 0.3413], ["Ta", 0.847, 0.4028, 0.0755], ["O", 0.7208, 0.4436, 0.5397], ["O", 0.099, 0.836, 0.7185], ["O", 0.1224, 0.6191, 0.1716], ["O", 0.6103, 0.9811, 0.298], ["Be", 0.942, 0.3864, 0.4249], ["O", 0.1197, 0.8756, 0.2368], ["O", 0.5386, 0.4161, 0.9053], ["O", 0.9287, 0.255, 0.3442], ["O", 0.8866, 0.6888, 0.9702], ["Ta", 0.3324, 0.4294, 0.6538], ["O", 0.0248, 0.3374, 0.1223], ["O", 0.3312, 0.1089, 0.5835], ["Ta", 0.1826, 0.8657, 0.8554], ["O", 0.79, 0.764, 0.7811], ["O", 0.1781, 0.1568, 0.3859], ["O", 0.5704, 0.1424, 0.5622], ["O", 0.3649, 0.3471, 0.0669], ["O", 0.3201, 0.3292, 0.805], ["O", 0.969, 0.4841, 0.9153]]}, "run_times": ["r²SCAN and HSE06 on the channel's crystal in our DFT code (4 atoms): 11 s on 16 vCPUs (Intel Xeon).", "melt, quench and vibrations of the glass with PET-MAD, 6 runs (110 atoms): 1,181 to 3,179 s each on 4 vCPUs (AMD EPYC, Intel Xeon).", "r²SCAN relaxation of the glass in our DFT code, 6 runs (110 atoms): 138 to 606 s each on 16 vCPUs (AMD EPYC, Intel Xeon).", "levels of the glass in our DFT code, once with HSE06 and twice with dielectric-dependent PBE0, 6 runs (110 atoms): 315 to 373 s each on 16 vCPUs (AMD EPYC, Intel Xeon).", "melt and quench of the insulator on the channel with PET-MAD, 10 runs (298 atoms): 707 to 2,955 s each on 16 vCPUs (AMD EPYC, Intel Xeon).", "r²SCAN relaxation of the stack in our DFT code, 10 runs (388 atoms): 319 to 701 s each on 16 vCPUs (AMD EPYC, Intel Xeon)."]}